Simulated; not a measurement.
{"material": "amorphous Ti₀.₇Ca₀.₃O₁.₇ on Si₃Ge", "family": "amorphous insulators on silicon, germanium and other cubic channels", "design": {"channel": "Si3Ge", "host": "Ti", "guest": "Ca", "share": 0.3, "nitrogen": 0}, "what": "band alignment of amorphous Ti₀.₇Ca₀.₃O₁.₇ and Si₃Ge(001), as the mean of 10 stacks", "method": "A stack is periodic, with two abrupt interfaces on Si₃Ge(001), and has no native oxide, interlayer or hydrogen. No fixed charge is added. The insulator has just enough extra anions to take the electrons of the faces' cut bonds. The channel is an unstrained, ordered cell of eight atoms, and not a random alloy. The insulator was melted and quenched between the faces by the learned potential PET-MAD, with every mass set to 25 u, under restraints that keep the channel whole, its back bonds free of anions, the anions apart and the film unpolarised. Then r²SCAN relaxed it for up to about eight steps at one k-point, with the channel's inner planes held, and lined up the two sides by the potentials at their atoms. The insulator's edges are medians over 6 cells of the glass alone, which PET-MAD quenched and r²SCAN relaxed. They are from PBE0 with 1/ε∞ of exact exchange, in one snapshot of PET-MAD's zero-point and 300 K vibrations. The channel's edges are HSE06's at r²SCAN's lattice, with the valence edge raised as spin–orbit coupling raises r²SCAN's. The code is our DFT code, but for the channel's lattice and spin–orbit shift and the glass's ε∞, which are VASP's. VASP is version 6.6.1, in our patched build r9 for the channel, and our patched build r10 for the permittivity. Stacks and cells of the glass are tested by their structures, with limits of our own, and those that fail are left out of the means. A stack fails if no chain of bonds leads through its insulator, if it holds a molecule of N₂, or if it partly crystallised. A cell of the glass fails for either of the last two reasons, and also counts as partly crystallised if neighbouring cations' bond-order vectors q₆ overlap by over 0.5 on average. One with a bond between two anions is also run in r²SCAN on 2×2×2 k-points, and fails unless it has a gap of at least 0.5 eV there. Any that fail several tests are counted under only one. The method's own check against measurements was made without these tests. In 1 of the 6 cells of the glass that count, the relaxation stopped with a force of over 0.1 eV/Å left. The largest is 0.21 eV/Å. In 4 of the 6 cells of the glass that count, the conduction edge passes over a different number of empty levels in the snapshot than at rest, so its shift with the vibrations is partly a change of level. PET-MAD gives forces in two ways, as the gradient of its energy and by a quicker direct prediction, which needn't agree with it. The glass alone was quenched with the gradient. The stacks, and the glasses in the method's own check against measurements, were quenched with the direct forces. On average, the middles of the stacks' films are 95% as dense as the glass. In 1 of the 10 stacks that count, the potential bends inside the channel as if that had lost electrons to the film. The optical permittivity is from r²SCAN in VASP.", "check_against_measurements": {"summary": "This method failed its check, against internal photoemission from one group on 12 channels and photoemission from seven groups on silicon. Between channels, a change in the insulator's conduction edge over the channel's valence edge was 0.68 eV off (root mean square), where 0.5 was allowed and predicting no change gives 0.70. A change of insulator was 0.69 eV off for electrons, against 0.64, and 0.87 for holes, against 0.92. Without silica, both were about twice as far off as predicting no change. Against internal photoemission, the conduction edges of insulators other than silica lay 0.5 eV too low on silicon, on average, and 0.5 eV too high on germanium. Barriers for holes were 0.7 eV too high on average, and Al₂O₃'s and HfO₂'s on silicon 0.9 to 2.3 eV too high. Nine of the alloy channels weren't compared, SiGe among them. The channel's gap, which the barrier for electrons subtracts, is unchecked, as are the density, the permittivity and the bonds.", "properties": {}}, "caveats": ["The potential feels no long-range field, and it sets where the ions near the interface end up, and so the interface's dipole. Melting eight pairs again in r²SCAN moved their mean barriers by up to 0.7 eV, and the standard errors leave that out.", "A stack has a gap if r²SCAN gives it over 0.3 eV at its one k-point. The others are averaged in, and the mean is unsound if they are the majority.", "By our own rule, a cell is partly crystallised if its cations' strongest Bragg peak is over half a perfect crystal's. Glassy ones have 0.15 to 0.4 of it, and some lie between.", "The hybrid's gaps of these glasses can miss those of real films by about 2 eV either way. Silica's is 9.9 eV against a measured 8.9 (Afanas'ev and Stesmans, 2000)."], "against_photoemission": "This very pair wasn't compared. In the check's TiO₂ on Si, the barrier for holes is 1.13 eV above one group's measured value. This design may miss by another amount.", "percent_of_stacks_with_a_gap": 80.0, "channel_gap_ev": 0.915, "values": {"electron_barrier_ev": 0.95, "hole_barrier_ev": 3.13, "insulator_gap_ev": 4.995, "density_g_cm3": 3.287, "optical_permittivity": 4.144}, "standard_errors_of_sampling": {"electron_barrier_ev": 0.099, "hole_barrier_ev": 0.096, "insulator_gap_ev": 0.112, "density_g_cm3": 0.025, "optical_permittivity": 0.055}, "standard_deviation_between_stacks_ev": 0.237, "with_the_glass_edges_from": {"r2scan": {"electron_barrier_ev": 0.25, "hole_barrier_ev": 2.35}, "hse06": {"electron_barrier_ev": 0.746, "hole_barrier_ev": 3.009}, "dielectric_dependent_pbe0_at_rest": {"electron_barrier_ev": 1.112, "hole_barrier_ev": 3.363}}, "tests_of_the_structures": {"stacks": {"calculated": 10, "passed": 10}, "cells_of_the_glass": {"calculated": 6, "passed": 6}}, "definitions": "The barrier for holes is the channel's valence edge less the insulator's, and that for electrons is the insulator's conduction edge less the channel's. By our own rule, the glass's valence edge passes over one filled level for every 20 anions, which in oxides usually puts it 0.2 to 0.7 eV under the highest, and with nitrogen can put it further. Its conduction edge passes over up to as many empty levels that are spread over fewer than ten atoms.", "run_times": ["r²SCAN and HSE06 on the channel's crystal in our DFT code (8 atoms): 120 s on 16 vCPUs (Intel Xeon).", "melt and quench of the insulator on the channel with PET-MAD, 10 runs (223 atoms): 451 to 1,627 s each on 16 vCPUs (AMD EPYC, Intel Xeon).", "r²SCAN relaxation of the stack in our DFT code, 10 runs (223 atoms): 188 to 380 s each on 16 vCPUs (AMD EPYC, Intel Xeon).", "melt, quench and vibrations of the glass with PET-MAD, on its energy's gradient, 6 runs (108 atoms): 2,943 to 4,393 s each on 4 vCPUs (AMD EPYC).", "r²SCAN relaxation of the glass in our DFT code, 6 runs (108 atoms): 282 to 635 s each on 16 vCPUs (AMD EPYC, Intel Xeon).", "levels of the glass in our DFT code, once with HSE06 and twice with dielectric-dependent PBE0, 6 runs (108 atoms): 294 to 841 s each on 16 vCPUs (AMD EPYC, Intel Xeon)."]}